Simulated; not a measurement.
{"formula": "Ba2LaBiO6", "space_group": "R-3", "property": "electronic permittivity and Born charges", "method": {"name": "HSE06 perturbation theory, with the ions held, on the structure from r²SCAN", "program": "dft", "known_error": "In our tests of HSE06 on 19 crystals without moments, the electronic permittivity was typically 2% from the measured one, and at worst 35% too low."}, "notes": ["The indices and the reflectance, at normal incidence, hold well below the gap and above the vibrations, and the polarisability is by Clausius and Mossotti's relation. A single permittivity is a mean over directions, and the single index and the reflectance follow from the mean electronic permittivity. The principal indices are listed lowest first, and the birefringence is their spread.", "Tensors have x along a and y in the plane of a and b, and a Born tensor is that of the atom at its site's listed position, with a row for each direction of the field.", "The structure's stability wasn't tested in HSE06.", "The values leave out spin–orbit coupling.", "The remaining notes are on the crystal's structure and ground state.", "The gap in r²SCAN is typically 20 to 30% too narrow, by our tests."], "structure": {"cell": {"a": 6.264, "c": 15.058}, "sites": [["Ba", "6c", 0, 0, 0.2532], ["La", "3a", 0, 0, 0], ["Bi", "3b", 0, 0, 0.5], ["O", "18f", 0.0236, 0.4466, 0.2471]], "relaxed_in": "r²SCAN", "starting_structure": "a guess, made by putting other elements into another crystal's structure, and relaxing or resizing it with learned potentials"}, "values": {"electronic_permittivity": 4.17, "refractive_index": 2.04, "principal_refractive_indices": [2.023, 2.053, 2.053], "birefringence": 0.03, "reflectance_below_the_gap": 0.117, "electronic_polarisability_Å3_per_formula_unit": 20.9, "electronic_permittivity_tensor": [[4.21, 0, 0], [0, 4.21, 0], [0, 0, 4.09]], "born_charges_e": [{"site": "Ba", "mean": 2.67, "tensor": [[2.75, 0.05, 0], [-0.05, 2.75, 0], [0, 0, 2.52]]}, {"site": "La", "mean": 4.59, "tensor": [[4.71, -0.34, 0], [0.34, 4.71, 0], [0, 0, 4.33]]}, {"site": "Bi", "mean": 5.01, "tensor": [[4.97, 0.21, 0], [-0.21, 4.97, 0], [0, 0, 5.1]]}, {"site": "O", "mean": -2.49, "tensor": [[-2.7, -0.46, 0.65], [-0.46, -2.36, 0.45], [0.69, 0.43, -2.41]]}]}, "ground_state": {"method": "r²SCAN", "program": "dft", "energy_above_hull_meV_per_atom": 0, "magnetic_order": "none"}, "run_times": {"this_property": ["HSE06 single point (10 atoms, 3×3×3 k-mesh): 13 s on 16 vCPUs (Intel Xeon).", "HSE06 DFPT permittivity and Born charges with their ground state (10 atoms, 3×3×3 k-mesh, further k-points of its own for the field's response): 21 s on 16 vCPUs (AMD EPYC).", "Together these used 9.1 vCPU-minutes."]}}